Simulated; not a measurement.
{"formula": "Ti2Au3Zn3", "space_group": "R3m", "property": "Bader charges", "method": {"name": "r²SCAN, with Bader's analysis of the density", "program": "our DFT code", "known_error": "In our tests on over 100 crystals, our DFT code's and VASP's mean charges of an element differed by 0.01 e in the median, and by about 0.3 e at most, in perchlorates, where our DFT code's match a calculation with all the electrons."}, "notes": ["Sites are numbered by element in the order of the structure's list, and are given only where an element's atoms differ by 0.05 e or more.", "A Bader charge is not an oxidation state: in a salt it's usually smaller, and in an alloy it also counts how the atoms share the space.", "Our own script averages the atoms' charges, and gives any maximum of the density on a bond between two like atoms of a non-metal or metalloid to those atoms.", "Electrons between the atoms, as in an electride, count as an atom's unless the density has a maximum there.", "The values leave out spin–orbit coupling."], "values": {"mean_charges_e": {"Ti": 1.49, "Au": -1.16, "Zn": 0.17}, "charges_of_unlike_sites_e": {"Ti1": 1.46, "Ti2": 1.51, "Au1": -1.04, "Au2": -1.23, "Au3": -1.22, "Zn1": 0.34, "Zn2": -0.18, "Zn3": 0.36}, "mean_basin_volumes_Å3": {"Ti": 10.2, "Au": 21.9, "Zn": 13.4}}, "structure": {"cell": {"a": 4.468, "c": 21.948}, "sites": [["Ti", "3a", 0, 0, 0], ["Ti", "3a", 0, 0, 0.4982], ["Au", "3a", 0, 0, 0.1248], ["Au", "3a", 0, 0, 0.3696], ["Au", "3a", 0, 0, 0.8787], ["Zn", "3a", 0, 0, 0.249], ["Zn", "3a", 0, 0, 0.6232], ["Zn", "3a", 0, 0, 0.7477]], "relaxed_in": "r²SCAN", "starting_structure": "a calculated one from the Alexandria database"}, "ground_state": {"method": "r²SCAN", "program": "our DFT code", "energy_above_hull_meV_per_atom": 30, "magnetic_order": "none"}, "run_times": {"this_property": ["Our DFT code, r²SCAN single point with Bader charges (8 atoms, 864 k-points): 43 s on 4 vCPUs (AMD EPYC)."]}}